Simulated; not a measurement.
{"formula": "Y4CTeSe2", "space_group": "P2/m", "property": "electric field gradients and quadrupole couplings", "method": {"name": "r²SCAN", "program": "dft", "known_error": "In our tests on 74 crystals, 83 quadrupole couplings of various elements lay typically 10% from the measured ones, and within 25% four times in five, though small ones can be far off."}, "notes": ["The gradients are for atoms at rest. Vzz is the tensor's principal value of largest size. A site's number counts its element's sites in the structure's order.", "Spin–orbit coupling is left out, which can move the gradients at and beside Te. In our tests it moved some heavy elements' by next to nothing, and Bi's in Bi₂Se₃ by over half."], "caution": "Some of these results are doubtful; see the notes after them.", "values": {"sites": {"Y1": {"Vzz_1e21_V_per_m2": 2.2, "asymmetry": 0.95}, "Y2": {"Vzz_1e21_V_per_m2": 2.41, "asymmetry": 0.24}, "C": {"Vzz_1e21_V_per_m2": -0.62, "asymmetry": 0.07, "Vzz_axis": "towards a neighbouring Y"}, "Te": {"Vzz_1e21_V_per_m2": 7.1, "asymmetry": 0.68}, "Se1": {"Vzz_1e21_V_per_m2": -2.0, "asymmetry": 0.79}, "Se2": {"Vzz_1e21_V_per_m2": 5.09, "asymmetry": 0.91}}}, "structure": {"cell": {"a": 6.978, "b": 3.975, "c": 7.241, "beta": 109.28}, "sites": [["Y", "2m", 0.2302, 0, 0.7971], ["Y", "2n", 0.2158, 0.5, 0.2061], ["C", "1a", 0, 0, 0], ["Te", "1f", 0, 0.5, 0.5], ["Se", "1e", 0.5, 0.5, 0], ["Se", "1g", 0.5, 0, 0.5]], "relaxed_in": "r²SCAN", "starting_structure": "a calculated one from the Alexandria database"}, "ground_state": {"method": "r²SCAN", "program": "dft", "energy_above_hull_meV_per_atom": 90, "magnetic_order": "none"}, "notes_on_the_results": {"notes": ["By Löwdin's projections, C's p orbital along the axis of Vzz holds 1.19 electrons, and the two across it 1.16 each on average. These counts move charge from anions to cations, so they compare only between sites with like neighbours, and to about 0.03 electron. In our tests an imbalance of under 0.2 electron followed the gradient poorly.", "At Y1, Y2, Te, Se1 and Se2, a coarser mesh of k-points may change the gradient by up to a quarter, or by 0.04 × 10²¹ V/m² where it is small.", "Where the asymmetry is near 1, Vzz's sign and axis say little."]}, "run_times": {"this_property": ["r²SCAN single point with electric field gradients, 2 runs (8 atoms): 13 s (1,008 k-points) and 33 s (2,112 k-points) on 16 vCPUs (AMD EPYC).", "r²SCAN single point (8 atoms, 480 k-points): 18 s on 16 vCPUs (AMD EPYC).", "Together these used 17 vCPU-minutes."]}}